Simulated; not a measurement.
{"fragment": "IrCl(CO)3", "formula": "IrC3O3Cl", "face": "IrAl(110)", "about": "Part of a network of reactions for the thermal atomic layer deposition of IrAl on itself. The slab was cut from the crystal at rev-vdW-DF2's lattice (a = 3.006 Å), and is 6.5 Å thick, with its lowest 50% of atoms held and Al and Ir outermost. In rev-vdW-DF2 it had the lowest surface energy, by only 1 to 3%, of 8 endings of 5 low-index faces that aren't polar, each in its smallest cell, at chemical potentials midway between those of the film's equilibria with its two neighbouring solids. In rev-vdW-DF2's tests of this slab with Cl, CO and an adatom, a finer k-mesh than the energies' moved an energy of adsorption by up to 0.04 eV (2.2%), a wider cell (where the site was the same) by 0.02 eV (1.0%), and more held layers by 0.08 eV (4.1%), where the percentages are of those energies' mean size.", "method": "Plane-wave PAW DFT. rev-vdW-DF2 made the structures and vibrations, from starts that learned potentials proposed, and r²SCAN+rVV10, optB88-vdW and RPBE are single points on those structures. optB88-vdW is close kin to rev-vdW-DF2, so their agreement shows little, and RPBE has no dispersion, so it binds large fragments too weakly. A star marks what is adsorbed. Each fragment is alone in its cell on a clean face, where a film that grows is crowded and rough. Energies are electronic, with no zero-point energy unless they say so. The slab is Al32Ir32, with its lowest 32 atoms held, in a cell of 1.02 nm² by 25 Å, with a dipole correction. Its k-mesh is 2×2 shifted for structures and 3×3 for energies, which are extrapolated from a Gaussian smearing of 0.2 eV. Each energy had a search for lower electronic states. rev-vdW-DF2's also tested for a magnet, and the other methods have spin only where it found one. Free molecules and solids were relaxed in rev-vdW-DF2 too, in cells and meshes of their own, and each method has one cutoff for them and the slab. Atoms count as bonded within 1.22 times the sum of their covalent radii plus 0.1 Å, and hollows of different stacking aren't told apart. Wavenumbers are with the slab held still, so by the reduced mass the stretch of a bond to one of its atoms is too low, by up to about half where that atom is much the lighter.", "search": "The learned potential PET-MAD relaxed 112 starts, which were made by bringing the free molecule down onto the face, and as that could put its centre on the slab, 72 more that were docked. It then tried 96 changes to the lowest. Another learned potential relaxed 144 more starts. DFT relaxed 5 of the proposed structures.", "known_errors": ["Against 9 binding energies of H, O and small molecules on Ru, Rh and Ir, derived from measurements, the mean absolute error was 0.33 eV (29% of the mean size) in rev-vdW-DF2, 0.49 (43%) in r²SCAN+rVV10, 0.33 (29%) in optB88-vdW and 0.29 (25%) in RPBE. In rev-vdW-DF2, all of them were too strong. RPBE's error is mostly that of NH₃ and two alkanes, which it binds too weakly or not at all. In rev-vdW-DF2, 7 differences between them of over 0.2 eV (0.61 on average) were 25% off, and 100% had the right sign. So rev-vdW-DF2 missed our pass mark (0.2 eV and 25%, with differences under 50% off and 85% right in sign). Trends between faces are barely tested. No measured case had a halogen, a precursor or a large ligand, or was on Mo or a compound.", "In all 26 whole reactions that were checked against tabulated enthalpies (of metal halides, carbonyls and RuO₄), all four methods put the way from the gaseous precursor to the film too far uphill, by a mean 1.6 to 1.9 eV a molecule (47% to 57% of the mean size). Their spread doesn't show this error, and how it's shared among the steps is unknown.", "A random 75 early fragments were searched again, about three times as hard and from another seed. In rev-vdW-DF2 that found a state over 0.1 eV lower (3% of a mean formation energy) in 6 of them, by at most 0.8 eV. The larger ones among them had had about 50 to 65 starts on PET-MAD, where later ones have 112."], "first_starts_that_became_something_else_on_PET-MAD": {"Ir(CO)2* + CO* + Cl*": 30, "Ir(CO)3* + Cl*": 16, "IrCl(CO)2* + CO*": 1}, "adsorption_energy_eV": {"reaction": "IrCl(CO)3(g) → IrCl(CO)3*", "rev-vdW-DF2": -3.05, "r²SCAN+rVV10": -3.49, "optB88-vdW": -2.91, "RPBE": -1.36, "range": "2.13 eV, 79% of their mean size (0.58 eV without RPBE)", "signs": "agree"}, "formation_energy_eV": {"reaction": "Ir(solid) + 3 CH4(g) + 3 H2O(g) + HCl(g) → IrCl(CO)3* + 9.5 H2(g)", "rev-vdW-DF2": 3.27, "r²SCAN+rVV10": 3.7, "optB88-vdW": 3.01, "RPBE": 4.76, "range": "1.75 eV, 47% of their mean size (0.69 eV without RPBE)", "signs": "agree"}, "desorption": {"about": "Whole, by detailed balance with an ideal gas, assuming that every collision sticks with no barrier, on 15 sites a nm². It may react sooner. The adsorbate's atoms vibrate harmonically on a rigid slab, with imaginary modes and those under 50 cm⁻¹ raised to that, which understates the entropy of what is loosely bound.", "°C": [200, 300, 400], "rev-vdW-DF2_zero_point_change_on_adsorbing_eV": -0.01, "free_energy_of_adsorption_at_10_Pa_eV": {"rev-vdW-DF2": [-1.58, -1.27, -0.97], "r²SCAN+rVV10": [-2.01, -1.71, -1.4], "optB88-vdW": [-1.43, -1.13, -0.83], "RPBE": [0.12, 0.42, 0.73]}, "log10_rate_constant_per_s": {"rev-vdW-DF2": [-13.2, -7.6, -3.7], "r²SCAN+rVV10": [-17.7, -11.4, -6.9], "optB88-vdW": [-11.6, -6.3, -2.6], "RPBE": [4.9, 7.4, 9.0], "range": [22.6, 18.8, 15.9], "range_without_RPBE": [6.1, 5.1, 4.3]}}, "in_rev-vdW-DF2": {"bonded": "Ir to 1 Al and 2 Ir; C to 1 Al and 1 Ir; O to 1 Al; C to 1 Ir; Cl to 1 Al and 1 Ir", "bonds_to_the_slab_Å": {"Ir1–Al(s)": [2.59], "Ir1–Ir(s)": [2.8, 2.86], "C4–Ir(s)": [2.0], "C4–Al(s)": [2.38], "O5–Al(s)": [2.03], "C6–Ir(s)": [2.04], "Cl8–Ir(s)": [2.51], "Cl8–Al(s)": [2.66]}, "own_bonds_Å": {"Ir1–C2": 1.89, "C2–O3": 1.15, "Ir1–C4": 1.94, "C4–O5": 1.26, "Ir1–C6": 2.04, "C6–O7": 1.18, "Ir1–Cl8": 2.72}, "bader_charge_e": -1.52, "bader_charges_e": {"Ir1": 0.14, "C2": 0.95, "O3": -1.08, "C4": 0.54, "O5": -1.25, "C6": 0.81, "O7": -1.1, "Cl8": -0.53}, "work_function_eV": {"clean": 5.22, "with_it": 5.64}, "d_band_centre_of_the_bonded_atoms_when_clean_eV": -1.69, "largest_move_of_a_slab_atom_Å": 0.23, "wavenumbers_cm-1": "41 53 62 74 87 92 125 151 173 208 223 297 371 413 432 439 456 477 494 573 680 1425 1785 2020", "structure_Å": "Ir1 0.00 0.00 2.08; C2 0.04 -0.50 3.90; O3 0.07 -0.83 5.01; C4 -1.89 0.14 1.66; O5 -2.72 1.01 2.04; C6 0.21 2.03 1.94; O7 0.33 2.88 2.75; Cl8 2.72 0.03 1.99; Al(s) 0.95 -0.87 -0.16; Ir(s) -1.68 -0.76 -0.11; Ir(s) 0.06 1.78 -0.08; Al(s) -2.68 1.82 0.17; Al(s) 2.66 1.75 -0.05; Ir(s) 3.60 -0.80 -0.22"}, "doubts": ["Some of these results are doubtful; see the notes after them."], "notes_on_the_results": {"doubts": ["In DFT 4 of its 5 starts didn't stay whole, and the lowest of those became Ir(CO)3* + Cl*, so this minimum may be a high and short-lived one, whose energy is no guide to how strongly the face binds it."]}, "run_times": ["a search for a fragment's poses with the learned potential PET-MAD (72 atoms): 858 s on 16 vCPUs (AMD EPYC).", "relaxations with a learned potential, and not DFT (72 atoms): 43 s on one shared H100.", "rev-vdW-DF2 relaxation of a slab, 6 runs (64 to 72 atoms): 18 to 544 s each on 16 vCPUs (AMD EPYC, Intel Xeon).", "rev-vdW-DF2 single point on a slab, with a search for lower electronic states, 3 runs (64 to 72 atoms): 13 to 167 s each on 16 vCPUs (AMD EPYC).", "r²SCAN+rVV10 single point on a slab, with a search for lower electronic states, 2 runs (64 to 72 atoms): 79 to 193 s each on 16 vCPUs (AMD EPYC, Intel Xeon).", "optB88-vdW single point on a slab, with a search for lower electronic states, 2 runs (64 to 72 atoms): 30 to 35 s each on 16 vCPUs (AMD EPYC).", "RPBE single point on a slab, with a search for lower electronic states, 2 runs (64 to 72 atoms): 19 to 28 s each on 16 vCPUs (AMD EPYC).", "rev-vdW-DF2 force constants of an adsorbate by finite differences in the DFT code, 2 runs (72 atoms): 333 to 356 s each on 16 vCPUs (AMD EPYC, Intel Xeon)."]}